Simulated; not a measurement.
{"formula": "K2PbO3", "space_group": "Pnma", "property": "Bader charges", "method": {"name": "r²SCAN, with Bader's analysis of the density", "program": "our DFT code", "known_error": "In our tests on over 100 crystals, our DFT code's and VASP's mean charges of an element differed by 0.01 e in the median, and by about 0.3 e at most, in perchlorates, where our DFT code's match a calculation with all the electrons."}, "notes": ["A Bader charge is not an oxidation state: in a salt it's usually smaller, and in an alloy it also counts how the atoms share the space.", "Our own script averages the atoms' charges, and gives any maximum of the density on a bond between two like atoms of a non-metal or metalloid to those atoms.", "The values leave out spin–orbit coupling.", "The remaining notes are on the crystal's structure and ground state.", "A real form can lie above another if it is made at high pressure or temperature. DFT can also misrank two forms, as r²SCAN puts rutile above anatase, and hcp Co above bcc.", "The gap in r²SCAN is typically 20 to 30% too narrow, by our tests."], "values": {"mean_charges_e": {"K": 0.84, "Pb": 1.91, "O": -1.2}, "mean_basin_volumes_Å3": {"K": 20.0, "Pb": 17.3, "O": 17.7}}, "structure": {"cell": {"a": 6.019, "b": 10.572, "c": 6.954}, "sites": [["K", "8d", 0.2314, 0.0857, 0.1117], ["Pb", "4c", 0.2689, 0.25, 0.6508], ["O", "4c", 0.3743, 0.25, 0.3736], ["O", "8d", 0.0066, 0.1158, 0.719]], "relaxed_in": "r²SCAN", "starting_structure": "a calculated one from the Materials Project"}, "ground_state": {"method": "r²SCAN", "program": "our DFT code", "energy_above_hull_meV_per_atom": 27, "magnetic_order": "none"}, "notes_on_the_results": {"notes": ["The remaining notes are on the crystal's structure and ground state.", "The crystal lies 27 meV per atom above another structure of this formula, a measured one (COD 1527292) in space group P6_3/mcm."]}, "run_times": {"this_property": ["Our DFT code, r²SCAN single point with Bader charges (24 atoms, 90 k-points): 11 s on 16 vCPUs (AMD EPYC)."]}}